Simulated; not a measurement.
{"property": "formation energy and charge levels of a defect in a 2D semiconductor or insulator", "host": "monolayer ZrSe₂ (1T)", "formula": "ZrSe2", "defect": "Te on a site of Se", "symbol": "Te_Se", "series": ["Atoms on a site of Se, in monolayer ZrSe₂, with what is put in changing", "Monolayers with Te on the site of an anion, with the host changing"], "method": "Plane-wave PAW DFT in our DFT code, on a free-standing monolayer that repeats only in its plane, with no symmetry and no vibrations. r²SCAN+rVV10 made 65 rough relaxations in a cell of 36 sites at one k-point, from different sites, remade bonds, random moves and net spins, and from the lowest neutral shapes among 120 relaxations in the learned potential PET-MAD and in another. r²SCAN+rVV10 relaxed the lowest few at each charge in the main cell of 108 sites at Γ, and HSE06, which has no dispersion here, relaxed the lowest few of those, and each charge's shape at the next. r²SCAN+rVV10 also tried HSE06's lowest. rev-vdW-DF2 relaxed only r²SCAN+rVV10's lowest, or failing that HSE06's. Each of these three functionals has its own lattice, which is held. Forces were brought under 0.025 eV/Å. The charges from −2 to +2 were tried. The screened hybrid is a single point on HSE06's structure. It is r²SCAN with a share of exact exchange that follows the sheet's calculated screening, from 7% at short range to 100% at long range. Spin–orbit coupling is only in the values that name it, which are single points with any moment along the normal. Each listed charge's lowest state in the main cell was tested by our DFT code's search for lower electronic states. A charged cell is corrected to a lone defect by our own form of the dielectric-slab correction (after Komsa and others, Phys. Rev. X 4, 031044), with r²SCAN+rVV10's static polarisabilities and the far atoms' potentials.", "lab_check_and_known_error": "This kind missed its lab check for levels, sites and ionisation energies, and passed it for the type of doping. The levels were measured by tunnelling in Mo and W dichalcogenides on substrates, while these sheets are free, and are themselves uncertain by 0.1 to 0.35 eV. With spin–orbit shifts added, HSE06's one-electron levels missed 21 measured depths by 0.30 eV on average (14% of the gap, against a mark of 10%), mostly by being shallower, and ordered 87% of clearly different pairs rightly. Its charge transition levels missed 12 by 0.29 eV (15%), the screened hybrid's by 0.27 (14%), and both ordered only 55% rightly. HSE06 had the measured type of doping in 24 of 26 cases, and the site, shape or spin in 10 of 14, some of them measured on thicker crystals, and two hosts' ionisation energies missed by 3% on average. Before doubtful measurements were set aside those were 25 of 29, 10 of 15 and, for three hosts, 6%. No formation energy was checked against a measurement. In r²SCAN+rVV10, and mostly in Mo and W dichalcogenides, a cell about twice as large moved formation energies and levels by 0.02 eV on average (under 1% of the mean energy or gap), though a shallow carrier's can move by 0.2. In that functional VASP repeated 49 formation energies to 0.02 eV on average (0.7% of their mean size), and 99 levels to under 0.01 eV (0.3% of the gap). In 59 cases from across this kind, a search with three times the starts found an HSE06 state that was over 0.1 eV lower (4% of a typical gap) at 10 of 195 charges, by up to 0.85 eV, though at none in a Mo or W dichalcogenide.", "definitions": "A defect counts as named while its guests stay near their sites and no other atom leaves its own by most of a bond. Other defects of the same atoms, such as swaps, weren't searched in full. Charge transition levels are thermodynamic, between the lowest shapes and spins found at each charge, and include the weakly screened energy of charging a sheet in vacuum. Of the band gaps, only the screened hybrid's and G₀W₀'s have that energy too, so a level just beyond another method's edge (a negative depth) can be inside a free sheet's gap. The screened hybrid's depths can be a few tenths of an eV too large, as its gap is mostly wider than G₀W₀'s and lacks spin–orbit coupling. A substrate or a dielectric would narrow the gap, and make donors and acceptors shallower. A carrier spreads over the cell if its mean weight on the outer half of the atoms is over 60% of that on all. A charge that is only such a carrier isn't counted, and a method that doesn't hold a charge has no value for its levels. A defect that is positive at mid-gap acts as a donor, and one that is negative as an acceptor, while a neutral one may still be a deep trap. There two charges are given where a level lies within 0.1 eV, and a neutral defect's spread carrier counts as given up. The screening length is 2π times the in-plane polarisability. One-electron levels are Kohn–Sham eigenvalues above that method's valence band, aligned by the far atoms with no charge correction. They're among the ten bands on either side of the last filled one, less those that spread over the cell. Without spin or spin–orbit coupling each holds two electrons. HSE06's solid reservoirs have r²SCAN+rVV10's cells, which are scaled to its own minimum unless they hold layers, chains or molecules. In a limit that is rich in one of the host's elements, the monolayer sets the other's, and no further compound is considered. A method in which the monolayer is unstable against its elements has no such limits. Heights count from the bent sheet, and nearest atoms are in Å from the defect's middle, with z along the normal. Moments are Hirshfeld's. A small v is a vacancy.", "notes": ["In HSE06 the level to the charge +1 lies well inside the valence band, and isn't listed.", "At the charge -1, HSE06 didn't hold a further electron at the defect.", "At the charge -2, r²SCAN+rVV10 didn't hold a further electron at the defect.", "In the screened hybrid the charge +2 is stable over less than 0.15 eV, which is within the method's error."], "host_values": {"lattice_constants_Å": {"HSE06": [3.792], "r²SCAN+rVV10": [3.793], "rev-vdW-DF2": [3.777]}, "bonds_in_HSE06_Å": {"Zr–Se": [2.69]}, "band_gap_eV": {"HSE06": 1.21, "screened hybrid": 1.82, "r²SCAN+rVV10": 0.84, "rev-vdW-DF2": 0.46, "r²SCAN+rVV10 with spin–orbit coupling": 0.69, "G₀W₀ from r²SCAN, on HSE06's structure": 1.74}, "valence_band_from_the_vacuum_eV": {"HSE06": -6.18, "screened hybrid": -6.5, "r²SCAN+rVV10": -5.99, "rev-vdW-DF2": -5.76, "r²SCAN+rVV10 with spin–orbit coupling": -5.83}, "static_screening_length_in_r²SCAN+rVV10_Å": 169.1, "carriers_trapped_by_the_perfect_sheet": {"about": "In the same cells and methods, the sheet with no defect was searched for a pair of holes or of electrons that traps itself, from joined atoms and broken bonds, and in HSE06 for a single carrier, from a few distortions. A positive depth means that they are lower trapped than in the band, and a negative one that the state is metastable. No barrier to trapping was calculated, and none of this was checked against a measurement.", "states": [{"carriers": "two holes", "structure_in_HSE06": "Of the host's atoms, these have drawn together: Se–Se from 3.79 to 2.39 Å. Of the host's atoms, these have drawn apart: Se–Zr from 2.69 to 3.69 Å (×2). The sheet bends by 0.3 Å across the cell.", "transition": "(+2/0)", "above_the_valence_band_eV": {"HSE06": -0.48, "screened hybrid": -0.25, "r²SCAN+rVV10": -0.73}}]}, "formation_energy_eV_per_formula_unit": {"HSE06": -4.71, "r²SCAN+rVV10": -4.49, "rev-vdW-DF2": -3.9}}, "formation_energy_when_neutral_eV": {"from solid Te (P3_121) and solid Se (P3_121)": {"HSE06": 0.79, "r²SCAN+rVV10": 0.83, "rev-vdW-DF2": 0.77}, "on the two limits": "They are lower bounds, since a guest's own compounds with the host's elements may form first, which can raise them by several eV.", "Zr-rich, with Te from solid Te (P3_121)": {"HSE06": -1.56, "r²SCAN+rVV10": -1.41, "rev-vdW-DF2": -1.17}, "Se-rich, with Te from solid Te (P3_121)": {"HSE06": 0.79, "r²SCAN+rVV10": 0.83, "rev-vdW-DF2": 0.77}}, "charge_with_the_Fermi_level_at_mid_gap": {"HSE06": "0", "screened hybrid": "0", "r²SCAN+rVV10": "0", "rev-vdW-DF2": "0"}, "charges_stable_within_the_gap": {"HSE06": [0], "screened hybrid": [2, 0]}, "charge_transition_levels": [{"transition": "(+2/0)", "caution": "Some of these results are doubtful; see the notes after them.", "from_the_vacuum_eV": {"HSE06": -6.37, "screened hybrid": -6.45, "r²SCAN+rVV10": -6.41, "r²SCAN+rVV10 with spin–orbit coupling": -6.4}, "above_the_valence_band_eV": {"HSE06": -0.19, "screened hybrid": 0.05, "r²SCAN+rVV10": -0.43, "r²SCAN+rVV10 with spin–orbit coupling": -0.56}, "below_the_conduction_band_eV": {"HSE06": 1.4, "screened hybrid": 1.77, "r²SCAN+rVV10": 1.27, "r²SCAN+rVV10 with spin–orbit coupling": 1.25}, "notes_on_the_results": {"caution": ["At the charge +2 the carrier is lower when spread over the cell in r²SCAN+rVV10, where a higher state that holds it is counted. In the screened hybrid the two carriers come together (negative U), as no stable state was found at the charge +1."]}}], "agreement_of_the_methods": "HSE06, r²SCAN+rVV10 and rev-vdW-DF2 agree on the sign of the formation energy from the elements, and span 0.06 eV, or 7% of the largest. HSE06, screened hybrid, r²SCAN+rVV10 and rev-vdW-DF2 agree on its charge at mid-gap. From the vacuum, the 3 functionals' (+2/0) levels span 0.08 eV, or 7% of HSE06's gap.", "states": [{"charge": 2, "method": "HSE06", "net_spin_μB": 0, "structure": "One Te lies 0.43 Å outwards and 0.57 Å sideways from a site of Se, with 1 Se at 2.60 Å and 3 Zr at 2.99, 3.05 and 3.62 Å. Of the host's atoms, these have drawn apart: Se–Zr from 2.69 to 3.61 Å. The sheet bends by 0.3 Å across the cell.", "Bader_charges_e": ["Te -0.28"], "one_electron_levels_in_the_gap_eV": {"HSE06": [], "r²SCAN+rVV10 with spin–orbit coupling": []}, "charge_correction_eV": 1.65, "nearest_atoms": ["Te 0.00 0.00 1.79", "Se -1.31 2.23 1.57", "Zr 2.18 0.63 -0.24", "Zr -1.84 0.53 -0.50", "Zr 0.13 -2.95 -0.31", "Se 2.17 2.79 1.40", "Se 1.94 -3.70 1.46", "Se -1.74 -3.72 1.38", "Se -3.63 -0.53 1.25", "Se 3.89 -0.50 1.44", "Se 2.02 -1.61 -1.65", "Se 0.21 1.66 -1.77", "Se -1.72 -1.72 -1.82"]}, {"charge": 0, "method": "HSE06", "net_spin_μB": 0, "structure": "One Te lies 0.33 Å outwards from a site of Se, with 3 Zr at 2.91 Å.", "Bader_charges_e": ["Te -0.88"], "one_electron_levels_in_the_gap_eV": {"HSE06": [], "r²SCAN+rVV10 with spin–orbit coupling": []}, "nearest_atoms": ["Te 0.00 0.00 1.96", "Zr 0.00 -2.22 0.08", "Zr 1.93 1.11 0.08", "Zr -1.93 1.11 0.08", "Se 1.88 -1.08 -1.45", "Se 0.01 2.16 -1.46", "Se -1.87 -1.08 -1.47", "Se 1.92 -3.31 1.63", "Se 3.83 0.00 1.63", "Se 1.91 3.32 1.63", "Se -1.91 3.32 1.62", "Se -1.92 -3.31 1.62", "Se -3.83 -0.01 1.61"], "next_states_found": [{"higher_by_eV": {"HSE06": 2.19}, "net_spin_μB": 2, "structure": "One Te lies 0.42 Å outwards and 0.53 Å sideways from a site of Se, with 1 Se at 2.60 Å and 3 Zr at 2.99, 3.05 and 3.58 Å. Of the host's atoms, these have drawn apart: Se–Zr from 2.69 to 3.64 Å. The sheet bends by 0.2 Å across the cell."}]}], "run_times": ["r²SCAN+rVV10 single point in our DFT code (36 atoms): 15 s on 4 vCPUs (AMD EPYC).", "r²SCAN+rVV10 rough relaxations of the search, up to eight in turn, in our DFT code, 16 runs (36 atoms): 22 to 872 s each on 4 vCPUs (AMD EPYC, Intel Xeon).", "relaxations with a learned potential, and not DFT (36 atoms): 6 s on one shared H100.", "relaxations with the learned potential PET-MAD, and not DFT (36 atoms): 46 s on 16 vCPUs (Intel Xeon).", "r²SCAN+rVV10 single point in our DFT code, 4 runs (108 atoms): 42 to 96 s each on 16 vCPUs (AMD EPYC, Intel Xeon).", "r²SCAN+rVV10 relaxation in our DFT code, 8 runs (108 atoms): 86 to 375 s each on 16 vCPUs (AMD EPYC, AMD EPYC 9755, Intel Xeon).", "HSE06 single point in our DFT code (108 atoms): 16 s on one H200.", "HSE06 relaxation in our DFT code, 3 runs (108 atoms): 390 to 1,223 s each on 16 vCPUs (AMD EPYC 9755, Intel Xeon).", "HSE06 relaxation in our DFT code (108 atoms): 11 s on one H200.", "HSE06 relaxation in our DFT code (108 atoms): 22 s on one H100.", "HSE06 search for a lower electronic state in our DFT code, in which at least one calculation stopped for want of memory (108 atoms): 1,687 s on 16 vCPUs (Intel Xeon).", "HSE06 search for a lower electronic state in our DFT code (108 atoms): 1,160 s on 60 vCPUs (AMD EPYC).", "r²SCAN+rVV10 search for a lower electronic state in our DFT code, 2 runs (108 atoms): 303 to 346 s each on 16 vCPUs (Intel Xeon).", "screened hybrid single point in our DFT code (108 atoms): 32 s on one H200.", "screened hybrid single point with a search for a lower electronic state in our DFT code (108 atoms): 2,069 s on 32 vCPUs (Intel Xeon).", "rev-vdW-DF2 single point in our DFT code (108 atoms): 57 s on 16 vCPUs (AMD EPYC).", "rev-vdW-DF2 relaxation with a search for a lower electronic state in our DFT code, 2 runs (108 atoms): 156 to 377 s each on 16 vCPUs (Intel Xeon).", "r²SCAN+rVV10 spin–orbit single point in our DFT code (108 atoms): 15 s on one H200.", "r²SCAN+rVV10 spin–orbit single point with a search for a lower electronic state in our DFT code (108 atoms): 467 s on 32 vCPUs (AMD EPYC).", "HSE06 search for a lower electronic state in our DFT code (108 atoms): 44 s on one H200.", "screened hybrid single point with a search for a lower electronic state in our DFT code (108 atoms): 48 s on one H200.", "r²SCAN+rVV10 spin–orbit single point with a search for a lower electronic state in our DFT code (108 atoms): 21 s on one H200."]}